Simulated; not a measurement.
{"formula": "Tl6SeS2", "space_group": "C2/m", "property": "relaxed structure and formation energy", "method": {"name": "r²SCAN+rVV10", "program": "our DFT code", "known_error": "On layered crystals in our tests, it missed measured formation enthalpies by 0.08 eV per atom and volumes by 1.9% on average. Its competing phases and elements may have used any of our builds. Put on one zero, their energies agreed within 0.13 meV per atom in nine of ten, but about one magnetic run in fifty ended in another state."}, "notes": ["A learned potential took the relaxation's first steps, and DFT finished it. No distortion of lower symmetry was looked for, except any that an order of spins or orbitals brings, so the crystal may be unstable against one.", "The values with spin–orbit coupling rest on a further run, with no atom moved. All the others leave it out. In our tests on six compounds, our DFT code and VASP differed by 0.01 eV per atom on average in the coupling's effect on the formation energy.", "The hull is built from a list of measured and predicted phases of these elements, in the same method. Most of those were relaxed by a learned potential and then loosely by DFT, which in a few left the potential's cell as it was.", "Without spin–orbit coupling, which lowers free atoms of Tl, Pb, Bi and Po, the cohesive energy is too high.", "A label such as Tl1 counts that element's sites, in the structure's order.", "The formation energy is relative to hcp Tl, trigonal Se and orthorhombic S₈.", "Our list of phases has no other structure of this formula, so none was compared."], "caution": "Some of these results are doubtful; see the notes after them.", "values": {"formation_energy_eV_per_atom": -0.405, "energy_above_hull_meV_per_atom": 16, "cohesive_energy_eV_per_atom": 2.96, "band_gap_eV": 0.0, "states_at_fermi_level_per_eV_per_atom": 0.016, "unenhanced_sommerfeld_coefficient_mJ_per_K2_per_mol_of_atoms": 0.04, "density_g_per_cm3": 8.26, "volume_Å3_per_atom": 30.58, "magnetic_order": "none", "formation_energy_with_spin_orbit_eV_per_atom": -0.337, "band_gap_with_spin_orbit_eV": 0.0, "states_at_fermi_level_with_spin_orbit_per_eV_per_atom": 0.02, "dimensions_of_bonding": 2, "is_polar": false, "nearest_neighbours_Å": {"Tl–S": 2.89, "Tl–Se": 2.99}, "neighbours": {"Tl1": "3 S (2 at 2.90 and 1 at 2.93 Å) and 5 Tl (2 at 3.63, 2 at 3.78 and 1 at 3.79 Å)", "Tl2": "2 S at 2.92 Å, 1 Se at 3.00 Å and 5 Tl (2 at 3.78, 1 at 3.79 and 2 at 3.83 Å)", "Tl3": "1 S at 2.89 Å, 2 Se at 2.99 Å and 3 Tl (1 at 3.57 and 2 at 3.63 Å)", "Se": "6 Tl (4 at 2.99 and 2 at 3.00 Å) [SeTl₆ octahedron, angles 87 to 93°]", "S": "6 Tl at 2.89 to 2.93 Å [STl₆ octahedron, angles 81 to 95°]"}, "lowest_mixture_of_other_formulas": [{"formula": "Tl2S", "space_group": "P3", "share_of_atoms": 0.667, "formation_energy_eV_per_atom": -0.418, "structure_is_from": "the Materials Project"}, {"formula": "Tl2Se", "space_group": "P3", "share_of_atoms": 0.333, "formation_energy_eV_per_atom": -0.424, "structure_is_by_analogy": true}], "energy_above_that_mixture_meV_per_atom": 16}, "structure": {"cell": {"a": 17.205, "b": 4.117, "c": 7.881, "beta": 99.58}, "sites": [["Tl", "4i", 0.1683, 0, 0.6182], ["Tl", "4i", 0.176, 0, 0.1022], ["Tl", "4i", 0.49, 0, 0.2711], ["Se", "2a", 0, 0, 0], ["S", "4i", 0.3401, 0, 0.6426]], "relaxed_in": "r²SCAN+rVV10", "before_relaxation": {"source": "a calculated one from the Alexandria database", "space_group": "C2/m", "cell": {"a": 17.639, "b": 4.259, "c": 8.081, "beta": 98.44}, "sites": [["Tl", "4i", 0.1659, 0, 0.5992], ["Tl", "4i", 0.1742, 0, 0.0938], ["Tl", "4i", 0.4961, 0, 0.2676], ["Se", "2a", 0, 0, 0], ["S", "4i", 0.3353, 0, 0.6549]]}}, "notes_on_the_results": {"notes": ["The states at the Fermi level are averaged over about 0.1 eV. The mesh of k-points doesn't resolve so few, so they and the Sommerfeld coefficient are only rough.", "Through its 3 S, Tl1 shares edges with 3 Tl, and corners with 9 Tl (Tl–S–Tl 81 to 172°). Through its 1 Se and 2 S, Tl2 shares edges with 3 Tl, and corners with 9 Tl (Tl–S/Se–Tl 81 to 180°). Through its 2 Se and 1 S, Tl3 shares edges with 3 Tl, and corners with 9 Tl (Tl–Se/S–Tl 87 to 180°).", "The strongest bonds, judged by their lengths, form layers, and the shortest contact between those is Tl–Tl at 3.57 Å.", "No moments survive from a start with parallel spins.", "It has no gap, as the valence and conduction bands overlap, by at least 0.08 eV.", "With spin–orbit coupling it has no gap, as the valence and conduction bands overlap by at least 0.15 eV. Without it there is none, as they overlap by at least 0.08 eV. The two overlaps come from different k-points, so a change in them needn't all be the coupling's.", "Its bands, in r²SCAN+rVV10, touch or overlap only slightly, and that functional can close a real gap."]}, "run_times": {"relaxation_and_ground_state": ["The learned potential PET-MAD, first guess at the structure, which DFT may not use (9 atoms): 16 s on 4 vCPUs (AMD EPYC).", "Our DFT code, r²SCAN+rVV10 single point, 3 runs (9 atoms): from 9 s (48 k-points, light settings) to 26 s (48 k-points, spin-polarised, light settings) on 4 vCPUs (Intel Xeon), summing to 51 s.", "Our DFT code, r²SCAN+rVV10 relaxation, 2 runs (9 atoms): 8 s (162 k-points, 2 steps) and 32 s (150 k-points, 9 steps) on 16 vCPUs (Intel Xeon).", "Our DFT code, r²SCAN+rVV10 single point with band energies, 2 runs (9 atoms, 96 k-points): 7 s (bands at 27 k-points) and 13 s (bands at 157 k-points) on 16 vCPUs (Intel Xeon).", "Our DFT code, r²SCAN+rVV10 single point with density of states (9 atoms, 80 k-points, 640-point k-mesh for the density of states): 9 s on 16 vCPUs (Intel Xeon).", "Our DFT code, r²SCAN+rVV10+SOC single point with density of states (9 atoms, 80 k-points, 640-point k-mesh for the density of states): 78 s on 16 vCPUs (Intel Xeon).", "Our DFT code, r²SCAN+rVV10+SOC single point with band energies (9 atoms, 80 k-points, bands at 11 k-points): 8 s on 16 vCPUs (AMD EPYC).", "Together these used 46 vCPU-minutes."]}}